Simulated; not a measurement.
{"formula": "NiWO4", "space_group": "P2/c", "property": "the optical frequencies, with the atoms that move in each", "method": {"name": "lattice dynamics at Γ, starting from the crystal as relaxed in HSE06+D3", "program": "our DFT code", "run_in": "HSE06+D3", "as_run": ["Our DFT code calculated the vibrations at Γ by perturbation theory in HSE06+D3, for the relaxed crystal, in its magnetic order. The force constants come from a coarser k-mesh than usual, on which soft polar vibrations come out too soft."], "in_general": "The harmonic frequencies at the zone centre of the primitive cell are calculated in the ground state's own method and magnetic order, for a metal or an insulator. They leave out the longitudinal shift, anharmonicity and the rest of the zone, so they can't show that a crystal is stable. Against 15 or more crystals' measurements, r²SCAN's and HSE06's highest frequency was typically 2 or 3% off, more if soft. Our DFT code gives the force constants, or VASP the forces on displaced atoms, from which our own scripts take them. The scripts impose the crystal's symmetry and the acoustic sum rule, and find the modes."}, "notes": ["Our DFT code calculated the vibrations at Γ by perturbation theory in HSE06+D3, for the relaxed crystal, in its magnetic order. The force constants come from a coarser k-mesh than usual, on which soft polar vibrations come out too soft."], "caution": "Some of these results are doubtful; see the notes after them.", "structure": {"cell": {"a": 4.575, "b": 5.635, "c": 4.875, "beta": 89.86}, "sites": [["Ni", "2e", 0, 0.1587, 0.25], ["W", "2f", 0.5, 0.68, 0.25], ["O", "4g", 0.2426, 0.1226, 0.5968], ["O", "4g", 0.2802, 0.3926, 0.0683]], "relaxed_in": "HSE06+D3", "starting_structure": "a measured one from the Crystallography Open Database"}, "values": {"lowest_optical_vibration_at_Γ_in_cm⁻¹": 101, "highest_vibration_at_Γ_without_the_longitudinal_shift_in_cm⁻¹": 927}, "notes_on_the_results": {"notes": ["Optical vibrations at Γ in cm⁻¹, each with the element that has the largest share of its kinetic energy: 101 (88% W), 154 (65% W), 179 (48% Ni), 187 (48% Ni), 206 (66% Ni), 220 (71% O), 223 (53% Ni), 230 (77% Ni), 235 (70% Ni), 268 (63% O), 281 (89% O), 301 (43% Ni), 317 (67% O), 318 (97% O), 336 (92% O), 341 (90% O), 358 (95% O), 377 (98% O), 393 (91% O), 434 (98% O), 458 (99% O), 473 (97% O), 526 (99% O), 529 (96% O), 567 (89% O), 568 (99% O), 684 (97% O), 689 (97% O), 720 (97% O), 762 (90% O), 792 (92% O), 893 (99% O), 927 (97% O). In a polar crystal these are the transverse frequencies.", "Each element's frequency in cm⁻¹, if one of its atoms moved in every primitive cell, all in step, with the other atoms held, as a root mean square over sites and directions: Ni 227, W 255 and O 536. The root mean square of all the frequencies at Γ, with the three acoustic ones as zero, is 459 cm⁻¹."], "on_the_method": {"caveats": ["D3's coefficients change steeply with this crystal's size, which may have given it a false cell, energy, modulus or magnetic order."]}}, "run_times": {"this_calculation": ["Our DFT code, HSE06+D3 DFPT Γ-point phonons with their ground state (24 atoms, 18 k-points, spin-polarised): 80 min on 32 vCPUs (AMD EPYC)."]}}